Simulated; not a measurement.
{"formula": "Cu2HgIn2S5", "space_group": "Cm", "property": "Seebeck coefficient against doping and temperature", "of": {"carriers": "holes"}, "method": {"name": "Boltzmann equation at a constant relaxation time, on HSE06's bands with spin–orbit coupling, as our own script fitted them to its levels and r²SCAN's", "program": "The DFT code and BoltzTraP2 26.3.1", "known_error": "In our tests on five undoped semimetals at 300 K, it had the wrong sign in two, and missed the measured coefficients by 8 to 79 μV/K, while it gave another, Fe₂VAl, a false gap of about 1 eV. In later tests with the DFT code on ScAs and WSi₂, whose bands overlap by over 1 eV, it had the right signs, and missed their small coefficients by up to 7 μV/K. In our tests on 16 doped crystals with gaps under 1 eV in r²SCAN, it missed 66 measured coefficients by 20 μV/K in the median, and nine in ten by under 70."}, "notes": ["BoltzTraP2 interpolated the bands from 202 k-points that symmetry leaves distinct, and misses further points near the edges by about 3 meV.", "Each mass is that of one parabolic band with as many holes and the same conductivity or Seebeck coefficient. Those are of the holes alone, and count the undoped crystal's own among them.", "While one sign of carrier conducts, the coefficient depends on how the relaxation time changes with energy, and not on its length. The second set of values has scattering in proportion to the density of states, which in doped crystals missed measurements by more, nearly always falling short, and sometimes had the wrong sign.", "Doping only moves the Fermi level in the static crystal's bands, which is crude at 10²¹ per cm³. Phonon drag and polarons are left out, and whether the crystal can be so doped or so heated isn't calculated.", "The remaining notes are on the crystal's structure and ground state.", "r²SCAN puts Cu's and Ag's filled d levels too high, so such a compound's gap is typically 0.6 to 1.1 eV too narrow, and can close."], "caution": "Some of these results are doubtful; see the notes after them.", "values": {"net_doping_per_cm3": [1e+18, 1e+19, 1e+20, 1e+21], "seebeck_coefficient_microvolt_per_K": {"300 K": [510, 312, 123, 46], "600 K": [590, 394, 204, 87], "900 K": [233, 451, 267, 122]}, "seebeck_coefficient_with_scattering_by_density_of_states_microvolt_per_K": {"300 K": [483, 286, 97, 5], "600 K": [500, 350, 155, 22], "900 K": [-443, 242, 199, 46]}, "seebeck_coefficient_by_axis_microvolt_per_K": {"best conducting": {"300 K": [506, 308, 118, 33], "600 K": [578, 381, 189, 72], "900 K": [406, 438, 249, 110]}, "second": {"300 K": [525, 327, 137, 51], "600 K": [611, 416, 226, 93], "900 K": [162, 468, 285, 123]}, "third": {"300 K": [547, 359, 240, 104], "600 K": [758, 598, 401, 152], "900 K": [-304, 558, 415, 184]}}, "conductivity_over_relaxation_time_1e18_per_ohm_m_s": {"300 K": [0.042, 0.41, 3.7, 21], "600 K": [0.033, 0.33, 3.0, 21], "900 K": [0.045, 0.27, 2.6, 20]}, "conductivity_over_relaxation_time_by_axis_1e18_per_ohm_m_s": {"best conducting": {"300 K": [0.099, 0.97, 8.4, 36], "600 K": [0.073, 0.72, 6.6, 36], "900 K": [0.075, 0.56, 5.2, 34]}, "second": {"300 K": [0.026, 0.26, 2.5, 21], "600 K": [0.024, 0.24, 2.3, 20], "900 K": [0.04, 0.22, 2.2, 19]}, "third": {"300 K": [0.0007, 0.0068, 0.067, 6.4], "600 K": [0.0018, 0.018, 0.21, 6.5], "900 K": [0.019, 0.037, 0.39, 6.6]}}, "undoped_seebeck_coefficient_microvolt_per_K": {"600 K": -438, "900 K": -306}, "undoped_seebeck_coefficient_with_scattering_by_density_of_states_microvolt_per_K": {"600 K": -615, "900 K": -407}, "undoped_seebeck_coefficient_by_axis_microvolt_per_K": {"best conducting": {"600 K": -195, "900 K": -153}, "second": {"600 K": -513, "900 K": -348}, "third": {"600 K": -667, "900 K": -449}}, "undoped_conductivity_over_relaxation_time_1e18_per_ohm_m_s": {"600 K": 0.0031, "900 K": 0.06}, "undoped_conductivity_over_relaxation_time_by_axis_1e18_per_ohm_m_s": {"best conducting": {"600 K": 0.0034, "900 K": 0.065}, "second": {"600 K": 0.0032, "900 K": 0.063}, "third": {"600 K": 0.0026, "900 K": 0.052}}, "undoped_carriers_of_each_sign_per_cm3": {"600 K": 1.4e+16, "900 K": 3.1e+17}, "fermi_level_below_the_valence_band_top_eV": {"300 K": [-0.1, -0.04, 0.04, 0.25], "600 K": [-0.25, -0.13, 0.01, 0.23], "900 K": [-0.41, -0.24, -0.05, 0.2]}, "conductivity_mass_in_electron_masses": {"300 K": [0.67, 0.68, 0.77, 1.3], "600 K": [0.86, 0.86, 0.93, 1.3], "900 K": [1.0, 1.0, 1.1, 1.4]}, "seebeck_mass_in_electron_masses": {"300 K": [1.1, 1.1, 1.0, 1.5], "600 K": [1.1, 1.1, 1.1, 1.5], "900 K": [1.2, 1.2, 1.2, 1.5]}, "highest_power_factor_over_relaxation_time_1e10_W_per_m_K2_s": {"300 K": 6.1, "600 K": 16, "900 K": 30}, "doping_at_that_power_factor_per_cm3": {"300 K": 5e+19, "600 K": 1e+21, "900 K": 1e+21}, "seebeck_coefficient_at_that_power_factor_microvolt_per_K": {"300 K": 174, "600 K": 87, "900 K": 122}, "with_a_coefficient_of_at_least_100_microvolt_per_K": {"highest_power_factor_over_relaxation_time_1e10_W_per_m_K2_s": {"600 K": 14}, "doping_at_that_power_factor_per_cm3": {"600 K": 6e+20}, "seebeck_coefficient_at_that_power_factor_microvolt_per_K": {"600 K": 101}}, "gap_of_these_bands_eV": 0.75}, "structure": {"cell": {"a": 20.693, "b": 3.966, "c": 5.594, "beta": 105.4}, "sites": [["Cu", "2a", 0, 0, 0], ["Cu", "2a", 0.1904, 0, 0.1943], ["Hg", "2a", 0.4031, 0, 0.4162], ["In", "2a", 0.5949, 0, 0.6054], ["In", "2a", 0.7924, 0, 0.8068], ["S", "2a", 0.0946, 0, 0.3321], ["S", "2a", 0.2857, 0, 0.526], ["S", "2a", 0.4997, 0, 0.7936], ["S", "2a", 0.6939, 0, 0.9818], ["S", "2a", 0.9012, 0, 0.1216]], "relaxed_in": "r²SCAN", "starting_structure": "a calculated one, made by putting other elements into a structure from the Materials Project or the Crystallography Open Database and relaxing it with the learned potential PET-OMat"}, "ground_state": {"method": "r²SCAN", "program": "dft", "energy_above_hull_meV_per_atom": 13, "magnetic_order": "none"}, "notes_on_the_results": {"notes": ["The bands are r²SCAN's, corrected by a fit to HSE06's own levels at 55 k-points. Near the edges the fit misses a point that is left out of it by about 9 meV, on average.", "The bands have a gap of 0.75 eV, against next to no gap or overlap in r²SCAN with spin–orbit coupling. HSE06 was made self-consistent on a thin k-mesh, which can widen a narrow gap by about 0.05 eV.", "Within 0.3 eV of their top, the valence bands have maxima at Γ (one valley), at Γ (one valley, 0.13 eV lower) and at a point near k = (0.01, 0.03, 0) (one valley, 0.22 eV lower). Here k is in the reciprocal axes of the conventional cell. Near the valence band's top the fit misses one of HSE06's own levels by 25 meV, so a valley there may be only the fit's, and the holes' masses and coefficients may be well off. Valleys with a barrier of under 15 meV between them count as one.", "If the real crystal has a gap, even HSE06 may leave it too narrow or closed, since the structure was relaxed without one, which can move the bonds that set it.", "The undoped crystal's own electrons and holes change the coefficient by 10 μV/K or more up to 10¹⁸ per cm³ at 900 K, and the second set's often at heavier doping and lower temperature too. Those values hang on the gap, and on giving electrons and holes the same relaxation time.", "The undoped values hang on the gap, and the coefficient above all on the assumption that electrons and holes have the same relaxation time. At 600 K they hold only for a perfect crystal, since a real one's defects can outnumber so few carriers. At 300 K the gap is too wide for the sums to give them.", "The values without an axis are for grains of all orientations side by side. In so low a symmetry the axes are the conductivity's principal ones, which are found anew at each doping and temperature. It can conduct under 5% as well along the third as it does at best, so the coefficient there is of little use, and a few carriers of the other sign can set it.", "The highest power factor is sought among the dopings of 10¹⁷ to 10²¹ per cm³ that give the coefficient the carriers' own sign, and leave the Fermi level within 0.5 eV of the gap. At 600 and 900 K it is still rising at one of those limits. At 600 K its coefficient is under 100 μV/K in size, so the carriers' own conduction of heat would leave a poor thermoelectric."]}, "run_times": {"this_property": ["r²SCAN+SOC single point with band energies, 6 runs (10 atoms, 288 k-points): from 38 s (bands at 6 k-points) to 78 s (bands at 78 k-points) on 16 vCPUs (AMD EPYC), summing to 5.9 min.", "Gaussian-process model of a hybrid's correction to the bands, 4 runs: 1 to 3 s each on 4 vCPUs (AMD EPYC), summing to 7 s.", "HSE06+SOC single point with band energies, 3 runs (10 atoms, 15 k-points, light settings): from 6.4 min (bands at 15 k-points) to 12 min (bands at 19 k-points) on 16 vCPUs (Intel Xeon), summing to 28 min.", "BoltzTraP2, band interpolation and Boltzmann transport (10 atoms, 12 bands, 202 irreducible k-points): 29 s on 4 vCPUs (AMD EPYC).", "BoltzTraP2, band interpolation and search for valleys (10 atoms, 12 bands, 202 irreducible k-points): 24 s on 4 vCPUs (AMD EPYC).", "Together these used 9.0 vCPU-hours."]}}